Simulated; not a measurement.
{"subject": "A step of wet etching: the Ga–N bond of Ga(OH)₂(H₂O)–NH₂, attacked in water by H₃PO₄, with 3 further water molecules", "context": "The cluster is a free molecule that stands for one site of GaN, with no lattice to hold it. A metal starts with at most four neighbours here, fewer than it has in many solids, and so may react far more easily than its film. Its levels include its uptake of water, which is taken to be fast, so they aren't like for like with a nonmetal's. It can take up only the case's own few waters, which it shares with any second metal, so it may still have too few. The etchant is met in hot phosphoric acid. Clusters and etchants are crossed systematically, so this needn't be a workable etch, and one step's rate isn't a film's etch rate.", "cluster_smiles": "[OH][Ga:1]([OH])(<-[OH2])[NH2:2]", "etchant_smiles": "[OH:3]P(O)(O)=O", "numbered_atoms": "1 is the centre, 2 leaves it, and 3 or an atom like it attacks. Protons on N, O, S and halogens are free to move, so the names are of the starting forms.", "total_charge": 0, "method": {"search": "A learned potential (OrbMol-v2), with a correction for the solvent that we fitted to DFT, searched at random for the complexes, intermediates and saddles, with protons passing directly or by way of the other molecules. It kept only paths on which the named etchant breaks the named bond, though a water may bind the centre too, and which leave the cluster's other bonds whole. So an attack by another of the molecules, on another bond or on a capping group may be faster. Most of that search ran on a quicker network that we taught to copy the potential, which then refined the lowest. A second search tried more of the waters on each metal, and other ways of sharing them and their protons, at the minima and saddles of the likelier paths, and a third did so again at those that then seemed to decide the barrier. DFT converged those that seemed clearly lower, and ωB97M-V chose among them. B3LYP-D4 binds each of a metal's ligands about 10 kJ/mol more weakly than ωB97M-V. That, and its liking for H₃O⁺, were then allowed for in choosing those forms, the paths and the side wells. All structures are closed shells, so no path by way of radicals, or of the solid's own electrons and holes, was searched.", "structures_and_vibrations": "B3LYP-D4 in PySCF, in a C-PCM continuum of water with SMD's radii (but at least 2 Å for metals), then converged the lowest candidates, followed each saddle downhill to both its ends by relaxations in short steps, and gave the vibrations, by differences of its forces. Its basis is def2-SVP on H to F, and def2-TZVP on heavier atoms without the main groups' f functions, with diffuse functions on N, chalcogens and halogens. Every structure, vibration and energy here is from DFT or beyond. ", "energies": "Final energies are single points by PySCF, in the def2-TZVPD basis with density fitting, in SMD's continuum of water at 25 °C, with SMD18's radii for Br and I and at least 2 Å for each metal. Elements past Kr have def2's scalar-relativistic core potentials, and there is no other relativity, no spin–orbit coupling and no counterpoise correction. The second continuum is C-PCM, with 1.2 times the van der Waals radii (1.32 Å for H, and at least 2.4 Å for metals) and no surface tensions. The values in a vacuum are on the same structures. There most ions with two or more negative charges don't bind their last electrons, which only the basis holds in. CCSD(T) is a composite estimate of its basis limit in a vacuum, with ωB97M-V's solvation energy added: Hartree–Fock in quadruple zeta, MP2's correlation extrapolated from triple and quadruple zeta (both by PySCF), and Psi4's DLPNO-CCSD(T) less its local MP2 in triple zeta, with its normal cut-offs, but for a tight one on pairs and looser ones on triples. The bases are jun-cc-pV(n+d)Z for H, B to F and Al to Cl, cc-pwCVnZ for the d block, and aug-cc-pwCVnZ less its highest diffuse shell for the heavier p block, with core potentials from Cu on. The d block's outer cores and the heavier p block's d shells are correlated, and other cores are frozen. On 14 small reactions of ours, the local approximation was 0.014 eV (0.6% of their mean size) from canonical CCSD(T) on average, and at most 0.04 eV (3%), and bound every complex a little too weakly.", "charges_and_bond_orders": "Charges, Wiberg's bond orders (both in intrinsic atomic orbitals) and frontier levels are ωB97M-V's in SMD. Atoms are numbered by their lines in that point's own structure, and angles are in degrees.", "free_energies": "A free energy adds to each method's energy the zero-point and thermal terms of a rigid rotor and harmonic oscillator, with Grimme's free-rotor entropy for soft modes, at 1 mol/L. Each state is the lowest arrangement that was found for it, with no symmetry number or entropy of conformers, so values are for one bond. Changes of conformer and of hydrogen bonds, the moves of protons away from an intermediate's centre or within the reactants' and products' complexes, and a metal's uptake of water are all taken to be fast.", "barriers_and_rates": "The barrier is the largest rise in free energy along the path, from the separate reactants, their complex, or any intermediate that is reached before that rise's top. B3LYP-D4, with estimated thermal terms, judges which minima off the path are so reached. But where such a minimum seemed deep enough to raise the barrier, and its way in lay within about 30 kJ/mol of that top, ωB97M-V at 25 °C settles it for all methods. Every method's barrier is along the path that is lowest by ωB97M-V, which needn't be its own lowest. Rates are Eyring's, with no tunnelling or recrossing. The continuum is that of pure water at 25 °C at every temperature, which is a rough stand-in for a hot or concentrated bath, and its own entropy is counted in the energy. Bringing molecules together costs a gas's entropy here, so a barrier from the separate reactants probably grows too fast with temperature, by roughly 15 kJ/mol in 100 K, and these rates give no reliable activation energy."}, "known_errors": "These calculations missed their check against measurements, in every method. On 31 measured rates of molecules in water, ωB97M-V's barriers are 13 kJ/mol (17%) off on average, which is over a hundredfold in rate. It orders 49 of 53 clearly different pairs of molecules' rates rightly, but its differences are about as far off as the measured ones are large. Against 19 etch rates of Si, Ge and their compounds, each taken as one site's barrier, it's 27 kJ/mol (30%) off, and orders only 16 of 21 clear pairs rightly, so it doesn't predict selectivities. Its 22 activation energies are 30 kJ/mol (51%) too low on average. No molecule tested an oxidation, fluoride's attack on Si, or any bond of Si or Ge but Si–O, and nothing tested HfO₂, ZrO₂, a low-k film or any III–V compound but AlN. For metals, ωB97M-V's barriers are 15 kJ/mol (29%) too low on average for eight exchanges on dissolved Al and Ga. Against nine etch rates of metals' oxides they are 44 (54%) too low, and order only 8 of 14 clear pairs rightly. In our own tests, three new searches in place of the one, with an earlier and less thorough way of following them up, moved 102 barriers by 4 kJ/mol (6%) on average, 13 of them by over 10, and by at most 26. Converging and vibrating the structures again in a triple-zeta basis on every atom moved 21 smaller cases' barriers by 1.2 kJ/mol (1.4%) on average, and by at most 4. The forces leave out the grid's response. Adding it, on a finer grid, moved 34 structures' free energies by 0.3 kJ/mol on average (0.4% of a typical barrier), and by at most 3.", "separate_reactants": {"about": "The zero of every level is the cluster alone at 1 mol/L, and the etchant together with its waters at 1 mol/L, each in the continuum. The cluster's form has NH₃(Ga) and OH(Ga) in place of the named form's NH₂(Ga) and OH₂(Ga), since none was found that is clearly lower by ωB97M-V. Its metal has taken up no more water there, so the other levels include any that it then binds.", "cluster": {"centre": "Ga2", "centre's_charge": 1.38, "centre's_neighbours": [{"atoms": "Ga2–N1", "group": "NH₃, which leaves", "length_ang": 2.02, "bond_order": 0.44, "charge": -0.79, "hydrogen_bonds_accepted": 0}, {"atoms": "Ga2–O3", "group": "OH", "length_ang": 1.849, "bond_order": 0.68, "charge": -0.95, "hydrogen_bonds_accepted": 0, "angle_from_the_leaving_atom": 108}, {"atoms": "Ga2–O4", "group": "OH", "length_ang": 1.847, "bond_order": 0.69, "charge": -0.95, "hydrogen_bonds_accepted": 0, "angle_from_the_leaving_atom": 100}, {"atoms": "Ga2–O5", "group": "OH", "length_ang": 1.847, "bond_order": 0.68, "charge": -0.95, "hydrogen_bonds_accepted": 0, "angle_from_the_leaving_atom": 107}], "highest_filled_eV": -10.715, "lowest_empty_eV": 0.479}, "etchant_with_its_waters": {"molecules": "H₃PO₄ + 3 H₂O", "highest_filled_eV": -11.023, "imaginary_modes_counted_as_real_per_cm": ["14i"]}}, "mechanism": "binding first: the metal takes a new group, beside its waters or in place of one, and the bond breaks afterwards", "lowest_path_found": [{"point": "the reactants' complex", "molecules": "GaH₉NO₄⁺ + H₂PO₄⁻ + 2 H₂O", "free_energy_at_25_C_kJ_per_mol": {"ωB97M-V": -4.1, "PBE0-D3(BJ)": -7.8, "r²SCAN-D4": -16.1, "LC-ωPBE-D3(BJ)": -1.7, "ωB97M-V in C-PCM": 0.8}, "energy_without_thermal_terms_by_ωB97M-V_kJ_per_mol": -84.9, "centre": "Ga2", "centre's_charge": 1.36, "centre's_neighbours": [{"atoms": "Ga2–N5", "group": "NH₃, which leaves", "length_ang": 2.004, "bond_order": 0.49, "charge": -0.77, "hydrogen_bonds_accepted": 0}, {"atoms": "Ga2–O1", "group": "OH", "length_ang": 1.86, "bond_order": 0.63, "charge": -0.87, "hydrogen_bonds_accepted": 1, "angle_from_the_leaving_atom": 121}, {"atoms": "Ga2–O3", "group": "OH₂", "length_ang": 2.067, "bond_order": 0.36, "charge": -0.72, "hydrogen_bonds_accepted": 0, "angle_from_the_leaving_atom": 87}, {"atoms": "Ga2–O4", "group": "OH", "length_ang": 1.861, "bond_order": 0.64, "charge": -0.87, "hydrogen_bonds_accepted": 1, "angle_from_the_leaving_atom": 120}, {"atoms": "Ga2–O12", "group": "OH₂", "length_ang": 2.078, "bond_order": 0.36, "charge": -0.71, "hydrogen_bonds_accepted": 0, "angle_from_the_leaving_atom": 88}]}, {"point": "saddle 1", "what": "Between the two ends of its descents, Ga2–O6 forms.", "unstable_mode_per_cm": "78i", "that_mode_mostly_changes": ["Ga2–O6"], "free_energy_at_25_C_kJ_per_mol": {"ωB97M-V": 12.2, "PBE0-D3(BJ)": 6.7, "r²SCAN-D4": 0.9, "LC-ωPBE-D3(BJ)": 13.7, "ωB97M-V in C-PCM": 7.0}, "energy_without_thermal_terms_by_ωB97M-V_kJ_per_mol": -66.1, "centre": "Ga2", "centre's_charge": 1.37, "centre's_neighbours": [{"atoms": "Ga2–N5", "group": "NH₃, which leaves", "length_ang": 2.025, "bond_order": 0.46, "charge": -0.77, "hydrogen_bonds_accepted": 0}, {"atoms": "Ga2–O1", "group": "OH₂", "length_ang": 1.92, "bond_order": 0.49, "charge": -0.72, "hydrogen_bonds_accepted": 0, "angle_from_the_leaving_atom": 94}, {"atoms": "Ga2–O3", "group": "OH", "length_ang": 1.843, "bond_order": 0.67, "charge": -0.87, "hydrogen_bonds_accepted": 1, "angle_from_the_leaving_atom": 103}, {"atoms": "Ga2–O4", "group": "OH", "length_ang": 1.846, "bond_order": 0.66, "charge": -0.87, "hydrogen_bonds_accepted": 1, "angle_from_the_leaving_atom": 103}, {"atoms": "Ga2–O6", "group": "O(P)", "length_ang": 2.632, "bond_order": 0.15, "charge": -0.99, "hydrogen_bonds_accepted": 2, "angle_from_the_leaving_atom": 173}]}, {"point": "intermediate 1", "what": "an intermediate with the bond whole, and a new group other than water on the metal", "molecules": "GaH₇PNO₆ + 4 H₂O", "free_energy_at_25_C_kJ_per_mol": {"ωB97M-V": -25.0, "PBE0-D3(BJ)": -32.9, "r²SCAN-D4": -32.9, "LC-ωPBE-D3(BJ)": -24.8, "ωB97M-V in C-PCM": -33.6}, "energy_without_thermal_terms_by_ωB97M-V_kJ_per_mol": -99.3, "centre": "Ga2", "centre's_charge": 1.39, "centre's_neighbours": [{"atoms": "Ga2–N5", "group": "NH₃, which leaves", "length_ang": 1.985, "bond_order": 0.49, "charge": -0.79, "hydrogen_bonds_accepted": 0}, {"atoms": "Ga2–O1", "group": "OH", "length_ang": 1.836, "bond_order": 0.69, "charge": -0.89, "hydrogen_bonds_accepted": 1, "angle_from_the_leaving_atom": 111}, {"atoms": "Ga2–O3", "group": "OH", "length_ang": 1.843, "bond_order": 0.68, "charge": -0.88, "hydrogen_bonds_accepted": 1, "angle_from_the_leaving_atom": 103}, {"atoms": "Ga2–O8", "group": "O(P)", "length_ang": 1.868, "bond_order": 0.56, "charge": -0.97, "hydrogen_bonds_accepted": 0, "angle_from_the_leaving_atom": 109}]}, {"point": "saddle 2", "what": "Between the two ends of its descents, Ga2–N5 breaks.", "unstable_mode_per_cm": "146i", "that_mode_mostly_changes": ["Ga2–N5"], "free_energy_at_25_C_kJ_per_mol": {"ωB97M-V": 25.3, "PBE0-D3(BJ)": 23.6, "r²SCAN-D4": 19.0, "LC-ωPBE-D3(BJ)": 32.0, "ωB97M-V in C-PCM": 26.0}, "energy_without_thermal_terms_by_ωB97M-V_kJ_per_mol": -45.7, "centre": "Ga2", "centre's_charge": 1.35, "centre's_neighbours": [{"atoms": "Ga2–N5", "group": "NH₃, which leaves", "length_ang": 2.948, "bond_order": 0.11, "charge": -0.84, "hydrogen_bonds_accepted": 1}, {"atoms": "Ga2–O1", "group": "OH", "length_ang": 1.842, "bond_order": 0.66, "charge": -0.89, "hydrogen_bonds_accepted": 1, "angle_from_the_leaving_atom": 71}, {"atoms": "Ga2–O3", "group": "OH", "length_ang": 1.825, "bond_order": 0.73, "charge": -0.92, "hydrogen_bonds_accepted": 0, "angle_from_the_leaving_atom": 85}, {"atoms": "Ga2–O4", "group": "OH₂", "length_ang": 1.968, "bond_order": 0.43, "charge": -0.71, "hydrogen_bonds_accepted": 0, "angle_from_the_leaving_atom": 169}, {"atoms": "Ga2–O10", "group": "O(P)", "length_ang": 1.87, "bond_order": 0.55, "charge": -0.97, "hydrogen_bonds_accepted": 0, "angle_from_the_leaving_atom": 79}], "other_imaginary_modes_counted_as_real_per_cm": ["18i"]}, {"point": "the products' complex", "molecules": "GaH₅PO₇⁻ + NH₄⁺ + 3 H₂O", "free_energy_at_25_C_kJ_per_mol": {"ωB97M-V": -27.1, "PBE0-D3(BJ)": -36.2, "r²SCAN-D4": -40.6, "LC-ωPBE-D3(BJ)": -26.6, "ωB97M-V in C-PCM": -40.8}, "energy_without_thermal_terms_by_ωB97M-V_kJ_per_mol": -101.9, "centre": "Ga2", "centre's_charge": 1.37, "centre's_neighbours": [{"atoms": "Ga2–N5", "group": "NH₄, which leaves", "length_ang": 3.765, "bond_order": 0, "charge": -0.62, "hydrogen_bonds_accepted": 0}, {"atoms": "Ga2–O1", "group": "OH", "length_ang": 1.858, "bond_order": 0.63, "charge": -0.89, "hydrogen_bonds_accepted": 1}, {"atoms": "Ga2–O3", "group": "OH", "length_ang": 1.853, "bond_order": 0.65, "charge": -0.89, "hydrogen_bonds_accepted": 1}, {"atoms": "Ga2–O4", "group": "OH", "length_ang": 1.855, "bond_order": 0.65, "charge": -0.9, "hydrogen_bonds_accepted": 1}, {"atoms": "Ga2–O10", "group": "O(P)", "length_ang": 1.879, "bond_order": 0.54, "charge": -0.97, "hydrogen_bonds_accepted": 0}]}], "barrier": {"at_25_C_kJ_per_mol": {"ωB97M-V": 50.3, "PBE0-D3(BJ)": 56.5, "r²SCAN-D4": 51.8, "LC-ωPBE-D3(BJ)": 56.8, "ωB97M-V in C-PCM": 59.6}, "range_over_the_methods_kJ_per_mol": 9.3, "that_range_as_percent_of_ωB97M-V's_barrier": 19, "by_ωB97M-V_it_runs": "from intermediate 1 to saddle 2", "its_parts_by_ωB97M-V_kJ_per_mol": {"energy_in_a_vacuum": 50.2, "the_continuum": 3.3, "zero_point_energy": -2.5, "thermal_enthalpy": 0.0, "minus_T_times_entropy": -0.8}, "the_same_rise_by_the_structures'_B3LYP-D4_kJ_per_mol": 54.1}, "rates": [{"celsius": 25, "barrier_by_ωB97M-V_kJ_per_mol": 50.3, "log10_of_the_rate_per_second_with_1_mol_per_L_of_etchant": {"ωB97M-V": 4.0, "PBE0-D3(BJ)": 2.9, "r²SCAN-D4": 3.7, "LC-ωPBE-D3(BJ)": 2.8, "ωB97M-V in C-PCM": 2.3}}, {"celsius": 80, "barrier_by_ωB97M-V_kJ_per_mol": 50.3, "log10_of_the_rate_per_second_with_1_mol_per_L_of_etchant": {"ωB97M-V": 5.4, "PBE0-D3(BJ)": 4.5, "r²SCAN-D4": 5.2, "LC-ωPBE-D3(BJ)": 4.5, "ωB97M-V in C-PCM": 4.0}}, {"celsius": 160, "barrier_by_ωB97M-V_kJ_per_mol": 53.9, "log10_of_the_rate_per_second_with_1_mol_per_L_of_etchant": {"ωB97M-V": 6.5, "PBE0-D3(BJ)": 6.1, "r²SCAN-D4": 6.7, "LC-ωPBE-D3(BJ)": 5.6, "ωB97M-V in C-PCM": 5.7}}], "net_reaction": {"about": "That bond's reaction with the neutral reagent, between separate molecules in the continuum with no explicit water, each at 1 mol/L but for water, which is pure. The form of [NH2][Ga]([OH])([OH])<-[OH2] that is used has NH₃(Ga) and OH(Ga) in place of the named form's NH₂(Ga) and OH₂(Ga), since none was found that is clearly lower by ωB97M-V. Against eight measured equilibria, ωB97M-V's net reactions are 28 kJ/mol (109%) too favourable for the four in which HF replaces a borate's OH, and 6 (47%) off on average for the rest.", "smiles": "O=P(O)(O)O + [NH2][Ga]([OH])([OH])<-[OH2] >> N + O=P(O)(O)[O][Ga]([OH])([OH])<-[OH2]", "free_energy_at_25_C_kJ_per_mol": {"ωB97M-V": 3.7, "PBE0-D3(BJ)": 4.2, "r²SCAN-D4": 3.5, "LC-ωPBE-D3(BJ)": 6.9, "CCSD(T)": 6.1, "ωB97M-V in C-PCM": -2.4}, "energy_without_thermal_terms_by_ωB97M-V_kJ_per_mol": -7.2}, "starts_in_the_search": 10292, "series": ["Ga(OH)₂(H₂O) bound to an element of group V, in which what changes is the group that leaves", "M(OH)₂(H₂O)–NH₂, in which what changes is the element M", "Ga(OH)₂(H₂O)–NH₂ with each etchant"], "structures_ang": {"the separate cluster": ["N -1.009 0.330 1.095", "Ga 0.373 -0.023 -0.336", "O 0.257 -1.812 -0.792", "O -0.131 1.220 -1.605", "O 2.028 0.350 0.393", "H -0.993 1.308 1.403", "H -1.960 0.133 0.764", "H -0.557 -2.003 -1.281", "H 0.431 1.177 -2.392", "H -0.851 -0.251 1.925", "H 2.411 -0.427 0.827"], "the reactants' complex": ["O 1.233 -0.130 1.032", "Ga -0.269 0.958 0.886", "O -1.189 -0.250 2.288", "O -1.591 0.541 -0.356", "N -0.552 2.478 2.161", "O 0.736 -2.384 -0.193", "P -0.753 -2.946 0.070", "O -0.822 -4.347 -0.435", "O -1.692 -2.042 -0.859", "O -1.094 -2.693 1.526", "O 1.140 -1.355 -2.743", "O 0.727 2.293 -0.357", "O 2.039 1.159 -2.295", "H 1.234 1.853 -1.117", "H -1.166 -1.238 2.013", "H 0.981 -1.778 -1.867", "H 2.005 0.249 0.586", "H -0.235 3.378 1.786", "H -0.041 2.317 3.036", "H 0.166 2.977 -0.759", "H 1.722 0.230 -2.455", "H -1.665 -1.050 -0.658", "H 0.265 -1.321 -3.159", "H -2.125 -0.036 2.428", "H 0.952 -1.530 0.315", "H -1.541 2.582 2.412", "H 2.983 1.078 -2.092", "H -1.446 1.004 -1.195"], "saddle 1": ["O 1.121 1.265 -0.481", "Ga -0.770 0.983 -0.308", "O -1.462 0.411 1.302", "O -1.582 0.355 -1.843", "N -1.218 2.958 -0.318", "O 0.077 -1.502 -0.132", "P -1.063 -2.516 -0.194", "O -0.749 -3.969 -0.121", "O -1.866 -2.229 -1.547", "O -2.059 -2.133 1.002", "O 2.068 -0.825 -1.727", "O 2.229 1.264 1.839", "O 1.461 -1.285 2.183", "H 1.608 1.313 0.419", "H -1.959 -1.157 1.226", "H 1.327 -1.290 -1.253", "H -1.097 0.604 -2.645", "H -0.897 3.407 -1.182", "H -0.777 3.456 0.463", "H 3.195 1.345 1.819", "H 1.574 0.540 -1.021", "H -1.823 -1.246 -1.776", "H 1.838 -0.858 -2.668", "H -2.109 1.035 1.666", "H 2.041 0.309 2.056", "H -2.228 3.123 -0.249", "H 0.954 -1.408 1.337", "H 2.167 -1.948 2.154"], "intermediate 1": ["O 1.807 1.876 0.506", "Ga 1.146 0.256 1.064", "O 2.159 -0.923 2.054", "O 0.152 1.166 -3.507", "N -0.484 0.491 2.171", "O -1.786 -1.127 -0.416", "P -0.418 -1.451 -1.146", "O 0.662 -0.516 -0.567", "O -0.111 -2.934 -0.722", "O -0.511 -1.354 -2.632", "O 0.747 -3.211 1.714", "O -2.192 1.425 -0.037", "O -0.188 2.725 -1.234", "H 2.062 2.458 1.237", "H 3.064 -1.009 1.716", "H -0.464 1.414 -4.212", "H -0.111 0.248 -3.245", "H -0.838 -0.405 2.523", "H -0.304 1.089 2.984", "H -2.006 -0.143 -0.342", "H -1.236 0.926 1.612", "H 0.211 -3.060 0.237", "H 1.307 -3.996 1.811", "H 1.342 -2.431 1.885", "H -1.494 1.961 -0.515", "H -3.048 1.825 -0.252", "H -0.034 2.196 -2.053", "H 0.565 2.504 -0.636"], "saddle 2": ["O -1.158 0.724 -1.718", "Ga -0.092 1.339 -0.347", "O 0.113 3.094 0.112", "O 1.672 0.787 -1.021", "N -2.922 1.740 0.376", "O 1.441 -1.525 1.390", "P 0.010 -0.997 1.857", "O -0.074 -1.054 3.335", "O -1.062 -1.961 1.207", "O -0.186 0.418 1.278", "O -1.130 -1.897 -1.418", "O 3.320 0.646 1.030", "O 1.542 -1.866 -1.254", "H -2.045 0.996 -1.413", "H 0.020 3.679 -0.654", "H 1.680 -0.178 -1.278", "H 2.359 0.848 -0.287", "H -2.582 2.271 1.181", "H -3.667 2.302 -0.042", "H 1.529 -1.722 0.411", "H -1.797 -2.381 -1.928", "H -3.367 0.900 0.753", "H -1.226 -0.921 -1.635", "H -1.130 -1.956 0.200", "H 2.813 -0.097 1.415", "H 3.225 1.372 1.667", "H 0.603 -2.074 -1.485", "H 2.110 -2.488 -1.732"], "the products' complex": ["O 1.094 -1.411 -1.664", "Ga 0.093 0.144 -1.489", "O 0.995 1.734 -1.792", "O -1.477 -0.072 -2.453", "N 2.404 2.361 0.489", "O -2.494 -0.503 1.137", "P -0.983 -0.287 1.543", "O -0.371 -1.717 1.841", "O -0.911 0.547 2.776", "O -0.227 0.328 0.354", "O 0.546 2.822 2.549", "O -2.740 -1.962 -0.991", "O -0.304 -3.203 -0.320", "H 1.254 -1.633 -2.594", "H 1.483 1.737 -2.629", "H -1.987 0.750 -2.510", "H 2.990 1.556 0.734", "H 1.719 2.536 1.266", "H 1.894 2.156 -0.414", "H -2.642 -1.089 0.312", "H 3.007 3.182 0.372", "H 0.294 -2.637 -0.893", "H 0.015 1.994 2.673", "H 0.962 2.989 3.409", "H -1.999 -2.587 -0.836", "H -2.360 -1.297 -1.626", "H 0.082 -4.092 -0.294", "H -0.336 -2.345 1.050"]}, "run_times": ["search by a learned potential (OrbMol-v2) plus a model of solvation (28 atoms): 900 s on 32 vCPUs (AMD EPYC).", "convergence of saddles, with the descents to their ends, by B3LYP-D4 in C-PCM water, in PySCF, 3 runs (28 atoms): 508 to 880 s each on 16 vCPUs (AMD EPYC).", "relaxation of the lowest candidates by B3LYP-D4 in C-PCM water, in PySCF, 5 runs (28 atoms): 124 to 848 s each on 16 vCPUs (AMD EPYC, Intel Xeon).", "search by a learned potential (OrbMol-v2) plus a model of solvation, 8 runs (11 to 28 atoms): 32 to 1,158 s each on 16 vCPUs (AMD EPYC, Intel Xeon).", "vibrations by B3LYP-D4 in C-PCM water, in PySCF, 6 runs (28 atoms): 607 to 1,384 s each on 32 vCPUs (AMD EPYC, Intel Xeon).", "def2-TZVPD single points in PySCF, in four functionals in SMD water, and in ωB97M-V also in C-PCM and a vacuum, 8 runs (28 atoms): 710 to 1,612 s each on 8 vCPUs (AMD EPYC).", "relaxation of the lowest candidates by B3LYP-D4 in C-PCM water, in PySCF, 5 runs (4 to 17 atoms): 19 to 276 s each on 4 vCPUs (AMD EPYC, Intel Xeon).", "vibrations by B3LYP-D4 in C-PCM water, in PySCF, 3 runs (4 to 11 atoms): 12 to 186 s each on 4 vCPUs (AMD EPYC).", "vibrations by B3LYP-D4 in C-PCM water, in PySCF, 3 runs (15 to 17 atoms): 212 to 239 s each on 16 vCPUs (AMD EPYC).", "def2-TZVPD single points in PySCF, in four functionals in SMD water, and in ωB97M-V also in C-PCM and a vacuum, 6 runs (4 to 17 atoms): 14 to 293 s each on 4 vCPUs (AMD EPYC, Intel Xeon).", "search by a learned potential (OrbMol-v2) plus a model of solvation, 2 runs (4 to 8 atoms): 14 to 161 s each on 4 vCPUs (AMD EPYC).", "relaxation of the lowest candidates by B3LYP-D4 in C-PCM water, in PySCF (15 atoms): 332 s on 8 vCPUs (AMD EPYC)."]}